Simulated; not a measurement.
{"formula": "Bi2O3", "space_group": "P-42_1c", "property": "surface energy and band edges", "of": {"face": "(1 0 1)", "termination": "Bi, with O at 0.38 Å beneath it as cut"}, "method": {"name": "r²SCAN on a slab", "program": "dft", "known_error": "In our r²SCAN tests on ten faces, ionisation energies were 0.8 eV too low on average and up to 1.7 (MgO and ZnO), and seven faces' affinities 0.4 eV off on average and up to 1.2; the surface energy is untested."}, "notes": ["The band edges are the crystal's own, and leave out the face's states in the gap.", "The cut parts a slightly buckled plane of atoms, and a face that ends in the whole plane can have very different values.", "The slab is bare and stoichiometric. A learned potential (PET-OMat) chose its cut and starting positions, from which r²SCAN relaxed it, with its middle held. A reconstruction may have been missed.", "The remaining notes are on the crystal's structure and ground state.", "A real form can lie above another if it is made at high pressure or temperature. DFT can also misrank two forms, as r²SCAN puts rutile above anatase, and hcp Co above bcc.", "With spin–orbit coupling a gap in r²SCAN is usually too narrow, so it needn't be nearer the real one than the gap without."], "caution": "Some of these results are doubtful; see the notes after them.", "structure": {"cell": {"a": 7.851, "c": 5.637}, "sites": [["Bi", "8e", 0.0271, 0.2586, 0.243], ["O", "4d", 0, 0.5, 0.4018], ["O", "8e", 0.1794, 0.2111, 0.5467]], "relaxed_in": "r²SCAN", "starting_structure": "a measured one from the Crystallography Open Database", "slab": {"atoms": 100, "thickness_A": 22.9, "surface_cell": {"a": 7.85, "b": 9.66, "gamma": 90.0}}}, "values": {"surface_energy_J_per_m2": 0.37, "ionisation_energy_eV": 5.18, "electron_affinity_eV": 3.08, "gap_at_face_eV": 1.94, "filled_surface_states_above_valence_top_eV": 0.15, "tensile_surface_stress_averaged_over_directions_N_per_m": -0.3, "outer_atoms_move_out_from_slab_middle_A": {"Bi": -0.15}}, "ground_state": {"method": "r²SCAN", "program": "dft", "energy_above_hull_meV_per_atom": 8, "magnetic_order": "none"}, "notes_on_the_results": {"notes": ["Relaxing forms new Bi–O bonds of 2.08 Å in place of severed ones.", "It moves O atoms by up to 1.2 Å, so the values are of a face that has rearranged, and may no longer end as it was cut.", "A calculation of the band edges in HSE06 failed.", "The cut breaks 7.9 Bi–O (2.12 to 2.38 Å) bonds per nm², besides 5.3 Bi–O (2.71 Å) contacts, for the two new faces together.", "The values leave out spin–orbit coupling, which takes the crystal's gap from 2.10 to 1.93 eV, and can move both band edges.", "The remaining notes are on the crystal's structure and ground state.", "The crystal lies 8 meV per atom above another structure of this formula, a measured one (COD 1526458) in space group P2_1/c.", "Without spin–orbit coupling, a wide gap in r²SCAN of an oxide of Bi is typically within about 10% of the measured edge of absorption."]}, "run_times": {"this_property": ["The learned potential PET-OMat, first guess at the structure, which DFT may not use (20 atoms): 9 s on 4 vCPUs (AMD EPYC).", "The learned potential PET-OMat, screening and relaxations of candidate slabs, 3 runs (at most 128 atoms): from 77 s (1 face) to 19 min (12 faces) on 16 vCPUs (AMD EPYC), summing to 22 min.", "r²SCAN relaxation in a fixed cell, 6 runs (cell with vacuum): from 24 s (40 atoms, 6 k-points, 7 steps) to 1.8 min (100 atoms, 6 k-points, 8 steps) on 16 vCPUs (AMD EPYC), summing to 4.7 min.", "r²SCAN single point, 6 runs (cell with vacuum): from 18 s (60 atoms, 4 k-points) to 49 s (100 atoms, 9 k-points) on 16 vCPUs (AMD EPYC), summing to 2.9 min.", "r²SCAN single point, 6 runs: from 20 s (20 atoms, 54 k-points) to 45 s (40 atoms, 8 k-points, cell with vacuum) on 4 vCPUs (AMD EPYC), summing to 2.9 min.", "r²SCAN single point with band energies, 3 runs (cell with vacuum): from 64 s (60 atoms, 12 k-points, bands at 22 k-points) to 1.7 min (100 atoms, 9 k-points, bands at 14 k-points) on 16 vCPUs (AMD EPYC), summing to 3.9 min.", "r²SCAN single point with band energies (20 atoms, 36 k-points, bands at 1 k-point): 10 s on 4 vCPUs (AMD EPYC).", "HSE06 single point (20 atoms, 36 k-points): 31 s on 16 vCPUs (AMD EPYC).", "HSE06 single point, unfinished (60 atoms, 4 k-points, cell with vacuum): 5.0 h on 16 vCPUs (AMD EPYC).", "HSE06 single point, 2 runs (40 atoms, 6 k-points, cell with vacuum): 7.4 to 12 min each on 16 vCPUs (AMD EPYC).", "Together these used 94 vCPU-hours.", "These runs were for 3 cuts of its faces together."]}}